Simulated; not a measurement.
{"formula": "YBi3V4O16", "space_group": "C222", "property": "band gap under pressure", "method": {"name": "r²SCAN, from cells of slightly less and more volume with the shape and atoms relaxed, at 0 K", "program": "dft", "known_error": "In our tests of r²SCAN on nine mostly stiff crystals without moments, the gap's dE/d ln V was on average 1.0 eV from the measured one and its dE/dP 7 meV per GPa, though a soft crystal's error per GPa can be many times that."}, "notes": ["The slopes leave out spin–orbit coupling, which can change them.", "The remaining notes are on the crystal's structure and ground state.", "With spin–orbit coupling a gap in r²SCAN is usually too narrow, so it needn't be nearer the real one than the gap without."], "values": {"gap_slope_with_pressure_meV_per_GPa": -31.9, "gap_slope_with_log_volume_eV": 3.97, "least_direct_gap_slope_with_log_volume_eV": null, "hydrostatic_bulk_modulus_GPa": 124}, "structure": {"cell": {"a": 6.401, "b": 10.256, "c": 10.285}, "sites": [["Y", "2a", 0, 0, 0], ["Bi", "2c", 0.5, 0, 0.5], ["Bi", "4k", 0.25, 0.25, 0.2472], ["V", "2b", 0, 0.5, 0], ["V", "2d", 0, 0, 0.5], ["V", "4k", 0.25, 0.25, 0.7556], ["O", "8l", 0.0811, 0.1574, 0.8463], ["O", "8l", 0.0814, 0.3408, 0.6635], ["O", "8l", 0.17, 0.0911, 0.4093], ["O", "8l", 0.174, 0.4106, 0.0893]], "relaxed_in": "r²SCAN", "starting_structure": "a guess, made by putting other elements into another crystal's structure, and relaxing or resizing it with learned potentials"}, "ground_state": {"method": "r²SCAN", "program": "dft", "energy_above_hull_meV_per_atom": 3, "band_gap_eV": 3.04, "band_gap_with_spin_orbit_eV": 2.84, "magnetic_order": "none"}, "notes_on_the_results": {"notes": ["With 2% less and more volume (steps of 0.02 in ln V), and the shape and atoms relaxed, the pressure changes by +2.64 and −2.34 GPa, which is a bulk modulus of 124 GPa. Each 1% of volume changes a by 0.16%, b by 0.43% and c by 0.41%.", "The r²SCAN gap changes by −82 meV when squeezed and by +76 meV when stretched, so dE/d ln V is 3.97 eV and dE/dP is −31.9 meV per GPa.", "The least direct gap is given no slope, since the cell folds the bands of a smaller one.", "The remaining notes are on the crystal's structure and ground state.", "Without spin–orbit coupling, a wide gap in r²SCAN of an oxide of Bi is typically within about 10% of the measured edge of absorption."]}, "run_times": {"this_property": ["r²SCAN relaxation in a fixed cell, 6 runs (24 atoms, 108 k-points): from 19 s (2 steps) to 34 s (5 steps) on 16 vCPUs (AMD EPYC), summing to 2.7 min.", "r²SCAN single point with band energies, 3 runs (24 atoms, 32 k-points): from 12 s (bands at 28 k-points) to 21 s (bands at 57 k-points) on 16 vCPUs (AMD EPYC), summing to 45 s.", "Together these used 56 vCPU-minutes."]}}